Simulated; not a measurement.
{"formula": "La3Sb5O12", "space_group": "I-43m", "property": "Raman spectrum", "method": {"name": "harmonic modes at Γ, from force constants, Born charges and Raman tensors by perturbation theory in r²SCAN, with Placzek's formula for a powder's areas at 532 nm and 300 K, off resonance", "program": "The DFT code, with our own scripts for the modes, their symmetries and their areas", "known_error": "In our tests on 40 insulators, half of 110 measured Raman lines were met within 1.4%, and nine in ten within 7%; the line of largest area was the one that is measured strongest in 8 of 10 crystals (whose spectra we took from memory), and no efficiency was set against a measured one."}, "notes": ["Strongest means of largest area. Widths aren't calculated, and a narrow line may stand taller.", "Only a few kinds of bond are examined in naming a mode's motion, so it may also stretch others.", "The values leave out spin–orbit coupling.", "The remaining notes are on the crystal's structure and ground state.", "The gap in r²SCAN is typically 20 to 30% too narrow, by our tests."], "caution": "Some of these results are doubtful; see the notes after them.", "values": {"lines_allowed_by_symmetry": 32, "strongest_line_cm-1": 160, "strongest_line_percent_of_area": 18, "strongest_line_efficiency_1e-9_per_cm_per_sr": 260, "total_efficiency_1e-9_per_cm_per_sr": 1400, "lines": [{"frequency_cm-1": 72, "symmetry": "T2", "area_percent_of_strongest": 9, "kinetic_energy_and_motion": "Sb 64%, La 27%; bends Sb₁₀O₂₄ groups"}, {"frequency_cm-1": 91, "symmetry": "T2", "area_percent_of_strongest": "<1", "kinetic_energy_and_motion": "Sb 57%, La 30%; bends Sb₁₀O₂₄ groups"}, {"frequency_cm-1": 103, "symmetry": "T2", "area_percent_of_strongest": 74, "kinetic_energy_and_motion": "Sb 64%, La 18%, O 18%; bends Sb₁₀O₂₄ groups"}, {"frequency_cm-1": 107, "symmetry": "E", "area_percent_of_strongest": "<1", "kinetic_energy_and_motion": "Sb 63%, La 25%; bends Sb₁₀O₂₄ groups"}, {"frequency_cm-1": 119, "symmetry": "E", "area_percent_of_strongest": 17, "kinetic_energy_and_motion": "Sb 66%, O 28%; bends Sb₁₀O₂₄ groups"}, {"frequency_cm-1": 132, "symmetry": "T2", "area_percent_of_strongest": 7, "kinetic_energy_and_motion": "O 40%, Sb 33%, La 27%"}, {"frequency_cm-1": 135, "symmetry": "A1", "area_percent_of_strongest": 31, "kinetic_energy_and_motion": "Sb 88%; bends Sb₁₀O₂₄ groups"}, {"frequency_cm-1": 145, "symmetry": "T2", "area_percent_of_strongest": 70, "kinetic_energy_and_motion": "Sb 47%, La 34%, O 18%"}, {"frequency_cm-1": 160, "symmetry": "A1", "area_percent_of_strongest": 100, "kinetic_energy_and_motion": "Sb 90%; bends Sb₁₀O₂₄ groups"}, {"frequency_cm-1": 167, "symmetry": "T2", "area_percent_of_strongest": 4, "kinetic_energy_and_motion": "Sb 49%, La 38%"}, {"frequency_cm-1": 191, "symmetry": "T2", "area_percent_of_strongest": 1, "kinetic_energy_and_motion": "La 42%, Sb 38%, O 21%"}, {"frequency_cm-1": 212, "symmetry": "E", "area_percent_of_strongest": "<1", "kinetic_energy_and_motion": "La 61%, Sb 31%"}, {"frequency_cm-1": 229, "symmetry": "T2", "area_percent_of_strongest": 2, "kinetic_energy_and_motion": "O 49%, La 35%, Sb 17%; bends Sb₁₀O₂₄ groups"}, {"frequency_cm-1": 247, "symmetry": "E", "area_percent_of_strongest": 5, "kinetic_energy_and_motion": "O 77%, Sb 18%; bends Sb₁₀O₂₄ groups"}, {"frequency_cm-1": 248, "symmetry": "T2", "area_percent_of_strongest": "<1", "kinetic_energy_and_motion": "O 81%, Sb 16%; bends Sb₁₀O₂₄ groups"}, {"frequency_cm-1": 267, "symmetry": "T2", "area_percent_of_strongest": 4, "kinetic_energy_and_motion": "O 78%, Sb 15%; stretches Sb–O"}, {"frequency_cm-1": 275, "symmetry": "E", "area_percent_of_strongest": 14, "kinetic_energy_and_motion": "O 100%; bends Sb₁₀O₂₄ groups"}, {"frequency_cm-1": 295, "symmetry": "T2", "area_percent_of_strongest": 5, "kinetic_energy_and_motion": "O 91%; bends Sb₁₀O₂₄ groups"}, {"frequency_cm-1": 308, "symmetry": "A1", "area_percent_of_strongest": 13, "kinetic_energy_and_motion": "O 99%; bends Sb₁₀O₂₄ groups"}, {"frequency_cm-1": 315, "symmetry": "E", "area_percent_of_strongest": 5, "kinetic_energy_and_motion": "O 90%"}, {"frequency_cm-1": 357, "symmetry": "T2", "area_percent_of_strongest": 3, "kinetic_energy_and_motion": "O 91%; stretches Sb–O"}, {"frequency_cm-1": 363, "symmetry": "A1", "area_percent_of_strongest": "<1", "kinetic_energy_and_motion": "O 93%; stretches Sb–O"}, {"frequency_cm-1": 389, "symmetry": "T2", "area_percent_of_strongest": 49, "kinetic_energy_and_motion": "O 94%; bends Sb₁₀O₂₄ groups"}, {"frequency_cm-1": 482, "symmetry": "E", "area_percent_of_strongest": "<1", "kinetic_energy_and_motion": "O 97%; bends Sb₁₀O₂₄ groups"}, {"frequency_cm-1": 522, "symmetry": "T2", "area_percent_of_strongest": "<1", "kinetic_energy_and_motion": "O 91%; stretches Sb–O"}, {"frequency_cm-1": 552, "symmetry": "E", "area_percent_of_strongest": 2, "kinetic_energy_and_motion": "O 94%; stretches Sb–O"}, {"frequency_cm-1": 559, "symmetry": "T2", "area_percent_of_strongest": 3, "kinetic_energy_and_motion": "O 91%; stretches Sb–O antisymmetrically"}, {"frequency_cm-1": 605, "symmetry": "A1", "area_percent_of_strongest": 33, "kinetic_energy_and_motion": "O 94%; stretches Sb–O"}, {"frequency_cm-1": 614, "symmetry": "T2", "area_percent_of_strongest": 17, "kinetic_energy_and_motion": "O 94%; stretches Sb–O"}, {"frequency_cm-1": 653, "symmetry": "E", "area_percent_of_strongest": 5, "kinetic_energy_and_motion": "O 93%; stretches Sb–O"}, {"frequency_cm-1": 667, "symmetry": "T2", "area_percent_of_strongest": 2, "kinetic_energy_and_motion": "O 94%; stretches Sb–O"}, {"frequency_cm-1": 677, "symmetry": "A1", "area_percent_of_strongest": 80, "kinetic_energy_and_motion": "O 93%; stretches Sb–O"}], "optical_modes_by_where_symmetry_allows_them": {"Raman": "6A1 + 9E", "Raman and infrared": "17T2", "neither Raman nor infrared": "3A2 + 13T1"}, "mean_electronic_permittivity": 4.46}, "structure": {"cell": {"a": 11.192}, "sites": [["La", "12d", 0.25, 0.5, 0], ["Sb", "8c", 0.2495, 0.2495, 0.2495], ["Sb", "12e", 0.2798, 0, 0], ["O", "24g", 0.0965, 0.0965, 0.3894], ["O", "24g", 0.1372, 0.1372, 0.6693]], "relaxed_in": "r²SCAN", "starting_structure": "a calculated one from the Materials Project"}, "ground_state": {"method": "r²SCAN", "program": "dft", "energy_above_hull_meV_per_atom": 0, "magnetic_order": "none"}, "notes_on_the_results": {"notes": ["The line at 677 cm⁻¹ is 80% as strong as the strongest, so the calculation's error could make them change places.", "In the vibration at 160 cm⁻¹, with the largest move of an atom taken as 0.1 Å, the first-order changes of length include 0.00 to +0.02 Å for Sb–O (1.96 to 2.25 Å long, and changing most at 2.25) and +0.02 to +0.03 Å for La–O (2.38 to 2.75 Å long, and changing most at 2.38).", "For the three strongest lines, the sites with at least 15% of the kinetic energy are: Sb2 (87%) in the A1 line at 160 cm⁻¹; O1 (80%) in the A1 line at 677 cm⁻¹; Sb1 (63%), La (18%) and O2 (18%) in the T2 line at 103 cm⁻¹. An element's sites are numbered in the structure's order.", "Polar modes are given at their transverse frequencies, with only the Raman area that is scattered within about 15 cm⁻¹ of those. Their longitudinal and oblique waves scatter at other frequencies, up to 683 cm⁻¹, and are left out of the lines, the total and the shares.", "A separate calculation of its harmonic spectrum, by frozen waves, found no imaginary mode at its own wavevectors."]}, "run_times": {"this_property": ["r²SCAN DFPT Γ-point phonons, permittivity and Born charges with their ground state (40 atoms, 3×3×3 k-mesh, further k-points of its own for the field's response): 3.2 min on 16 vCPUs (Intel Xeon).", "r²SCAN DFPT Raman tensors and χ⁽²⁾ with their ground state (40 atoms, 2×2×2 k-mesh, further k-points of its own for the field's response): 2.8 min on 16 vCPUs (Intel Xeon).", "Together these used 96 vCPU-minutes."]}}